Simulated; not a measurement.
{"formula": "BaCa3Ni", "space_group": "Pm-3m", "property": "optical response and colour of a metal", "method": {"name": "r²SCAN", "program": "dft", "known_error": "In our tests on 21 metals, its reflectance near 633 nm missed the measured one by 4 percentage points in the median, but by 19 to 28 in copper, TiN and AuAl₂, and in an earlier test by 38 in VN."}, "notes": ["The spectrum is that of independent particles, without local fields or spin–orbit coupling. The free electrons' damping isn't calculated, but taken as 0.1 eV. The transitions between bands are smeared by 0.1 eV, and their lifetimes, which would smooth peaks and dips, are left out.", "A reflectance is a flat surface's at normal incidence, and the colour is that of its mirror reflection in daylight. They and ε are means over polarisations. The film is free-standing and has that mean ε, and the sunlight is AM1.5G. The sphere is far smaller than the wavelength, and a value for a range is a mean over photon energy. The dip is the lowest clear local minimum from 390 to 750 nm, and its place is only rough.", "These are the figures of the magnetic order that is given, and can change much with that order. The plasma energy and colour can be far off if the moments are false.", "The lowest plasmon is taken as the first energy at which ε₁ rises through zero with an ε₂ under 2, or under 5 if that zero is sharp. The strongest peak of energy loss can lie far higher.", "The remaining notes are on the crystal's structure and ground state.", "r²SCAN can give a metal moments that are too large, or that the real one lacks, and can choose the wrong order."], "structure": {"cell": {"a": 5.72}, "sites": [["Ba", "1a", 0, 0, 0], ["Ca", "3c", 0, 0.5, 0.5], ["Ni", "1b", 0.5, 0.5, 0.5]], "relaxed_in": "r²SCAN", "starting_structure": "a calculated one from the Alexandria database"}, "values": {"unscreened_plasma_energy_of_free_electrons_eV": 2.45, "lowest_plasmon_eV": 4.77, "interband_onset_eV": null, "width_of_clear_window_above_plasmon_eV": 0.0, "reflectance_percent": {"450 nm": 58, "550 nm": 46, "633 nm": 54, "650 nm": 55}, "permittivity_at_633_nm": {"ε1": -4.7, "ε2": 10}, "dip_in_reflectance": {"wavelength_nm": 530, "reflectance_percent": 46}, "interband_ε2": {"0.5 eV": 30, "0.75 eV": 29, "1 eV": 21, "1.25 eV": 22, "1.5 eV": 17, "2 eV": 9.3, "3 eV": 4.2, "5 eV": 1.9}, "plasmonic_quality_−ε1/ε2_at_633_nm": 0.47, "colour_CIELAB": {"L*": 75, "a*": 7, "b*": -7, "C*": 10}, "sunlight_absorbed_by_an_opaque_piece_percent": 46, "daylight_through_a_10_nm_film_percent": 43, "absorption_of_a_small_sphere_in_water_um2_per_um3": {"400 to 700 nm": 37, "700 to 1350 nm": 8.1}, "mean_interband_ε2_from_800_to_2500_nm": 24}, "ground_state": {"method": "r²SCAN", "program": "dft", "energy_above_hull_meV_per_atom": 40, "magnetic_order": "ferromagnetic"}, "notes_on_the_results": {"notes": ["The mean ε₁ first rises through zero at 0.47 eV, but with an ε₂ of 35 that is too damped to count as a plasmon. The lowest zero that is sharp, or has little loss, is the plasmon at 4.77 eV.", "Up to 8 eV, the mean ε₂ of the transitions between bands has a local peak of 3.1 at 5.9 eV. It is already over 1 at 0.3 eV, the lowest energy that is looked at, so no onset is given. It is over 1 at the plasmon, so no clear window, in which it would stay under 1, opens there.", "Between 0.5 and 5 eV, a small sphere of it in water absorbs with its most prominent peak at 3.71 eV, where its cross-section for each volume is 137 μm² per μm³ and ε is −2.5 + 2.5i. The sphere's plasmon needs ε₁ near −3.5 and a small ε₂."]}, "run_times": {"this_property": ["r²SCAN single point with independent-particle optics (5 atoms, 500 k-points, 105 bands, k·p interpolation between the k-points, spin-polarised): 91 s on 4 vCPUs (AMD EPYC)."]}}